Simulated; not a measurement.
{"formula": "C11H16ClNO2", "space_group": "P-1", "property": "orbital make-up of the electronic states", "method": {"name": "r²SCAN+rVV10, with Löwdin's projections of the states", "program": "our DFT code", "known_error": "In our tests on 61 crystals, our DFT code and VASP agreed within 0.05 eV on a centre and 1 point on a share nine times in ten, but another choice of orbitals often changes a share by 10 to 60% of itself, and typically moves a centre by 0.1 eV, or by 0.3 for an early metal's d and 0.7 for a metal's p."}, "notes": ["Our DFT code projects the states on free atoms' orbitals, made orthogonal by Löwdin's method, and our own script averages over energy, so counts and shares are approximate.", "A shell's centre is the mean energy of the middle 80% of its filled states, over all its element's atoms, and its marks are the means around their 10% and 90% points. Its count includes its share of the bonds, so a formally empty shell has one too.", "Energies are from the valence-band top, and states are counted down to −12 eV. A shell may have gaps between its marks, so its centre is a mean and needn't be a level. Weight in a distant band can pull a mark far out, and the centre too.", "The shares of the highest filled and the lowest empty state are means over any states that are degenerate with them. Those within 0.3 eV can differ, since a flatter band nearby can outweigh that state.", "The rest of the states lies in shells that aren't named, such as most elements' outer s, or in no orbital, as between the atoms.", "The remaining notes are on the crystal's structure and ground state.", "In a crystal of molecules, the gap in r²SCAN+rVV10 was typically 35 to 45% narrower than by G₀W₀ in our tests."], "caution": "Some of these results are doubtful; see the notes after them.", "values": {"filled_shells": {"C 2p": {"electrons_per_atom": 2.8, "centre_eV": -4.6, "lower_mark_eV": -8.6, "upper_mark_eV": -1.6}, "H 1s": {"electrons_per_atom": 0.7, "centre_eV": -4.87, "lower_mark_eV": -9.5, "upper_mark_eV": -2.3}, "O 2p": {"electrons_per_atom": 4.6, "centre_eV": -3.45, "lower_mark_eV": -7.7, "upper_mark_eV": -0.5}, "N 2p": {"electrons_per_atom": 3.1, "centre_eV": -6.28, "lower_mark_eV": -11.3, "upper_mark_eV": -2.1}, "Cl 3p": {"electrons_per_atom": 5.7, "centre_eV": -0.29, "lower_mark_eV": -1.2, "upper_mark_eV": -0.1}}, "shares_within_0.3_eV_of_the_valence_band_top_percent": {"Cl 3p": 74, "C 2p": 12, "O 2p": 11, "H 1s": 1, "the rest": 2}, "shares_within_0.3_eV_of_the_conduction_band_bottom_percent": {"C 2p": 72, "N 2p": 20, "H 1s": 3, "the rest": 4}, "shares_of_the_highest_filled_state_percent": {"Cl 3p": 69, "C 2p": 23, "O 2p": 5, "H 1s": 1, "the rest": 1}, "shares_of_the_lowest_empty_state_percent": {"C 2p": 73, "N 2p": 19, "H 1s": 2, "the rest": 5}}, "structure": {"cell": {"a": 7.047, "b": 9.09, "c": 9.258, "alpha": 77.06, "beta": 82.02, "gamma": 72.28}, "sites": [["C", "2i", 0.0342, 0.2231, 0.0663], ["C", "2i", 0.0384, 0.1775, 0.233], ["C", "2i", 0.0357, 0.6839, 0.6876], ["C", "2i", 0.3143, 0.8308, 0.4966], ["C", "2i", 0.3146, 0.4666, 0.779], ["C", "2i", 0.3473, 0.5433, 0.297], ["C", "2i", 0.3856, 0.6782, 0.6001], ["C", "2i", 0.4123, 0.3992, 0.3911], ["C", "2i", 0.426, 0.7708, 0.1081], ["C", "2i", 0.475, 0.7558, 0.9449], ["C", "2i", 0.4857, 0.6142, 0.2105], ["H", "2i", 0.0344, 0.4079, 0.2584], ["H", "2i", -0.002, 0.7216, 0.572], ["H", "2i", 0.0435, 0.9108, 0.7282], ["H", "2i", 0.1314, 0.1369, 0.8896], ["H", "2i", 0.1927, 0.1158, 0.2593], ["H", "2i", 0.191, 0.8331, 0.4355], ["H", "2i", 0.1889, 0.6042, 0.2919], ["H", "2i", 0.1963, 0.4221, 0.8428], ["H", "2i", 0.2632, 0.9295, 0.5558], ["H", "2i", 0.2663, 0.8245, 0.1286], ["H", "2i", 0.3082, 0.3438, 0.4636], ["H", "2i", 0.3658, 0.3, 0.0773], ["H", "2i", 0.3938, 0.6821, 0.9178], ["H", "2i", 0.4393, 0.8499, 0.4184], ["H", "2i", 0.4337, 0.8714, 0.872], ["H", "2i", 0.504, 0.8484, 0.1334], ["O", "2i", 0.0549, 0.6475, -0.0005], ["O", "2i", 0.1391, 0.1054, 1.0007], ["N", "2i", 0.2536, 0.6083, 0.6887], ["Cl", "2i", 0.1527, 0.1762, 0.6732]], "relaxed_in": "r²SCAN+rVV10", "starting_structure": "a measured one from the Crystallography Open Database"}, "ground_state": {"method": "r²SCAN+rVV10", "program": "our DFT code", "energy_above_hull_meV_per_atom": 136, "magnetic_order": "none"}, "notes_on_the_results": {"notes": ["What a shell has below the lowest energy that is counted, as in the 2s bands of N, O and F, is left out, so its count can be short. That limit may run through a band here, so the marks and centres of N 2p may depend on it.", "The remaining notes are on the crystal's structure and ground state.", "Its volume ends 6% smaller and its cell's a ends 6% shorter than in the measured structure from which it began. The calculation leaves out thermal and zero-point expansion."]}, "run_times": {"this_property": ["Our DFT code, r²SCAN+rVV10 single point with density of states (62 atoms, 36 k-points, 441-point k-mesh for the density of states): 3.9 min on 16 vCPUs (Intel Xeon)."]}}